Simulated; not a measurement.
{"formula": "GeTeSe", "space_group": "Immm", "property": "optical response and colour of a metal", "method": {"name": "r²SCAN+rVV10", "program": "dft", "known_error": "In our tests on 21 metals, its reflectance near 633 nm missed the measured one by 4 percentage points in the median, but by 19 to 28 in copper, TiN and AuAl₂, and in an earlier test by 38 in VN."}, "notes": ["The spectrum is that of independent particles, without local fields or spin–orbit coupling. The free electrons' damping isn't calculated, but taken as 0.1 eV. The transitions between bands are smeared by 0.1 eV, and their lifetimes, which would smooth peaks and dips, are left out.", "A reflectance is a flat surface's at normal incidence, and the colour is that of its mirror reflection in daylight. They and ε are means over polarisations. The film is free-standing and has that mean ε, and the sunlight is AM1.5G. The sphere is far smaller than the wavelength, and a value for a range is a mean over photon energy.", "Local fields would change ε most for light polarised perpendicular to its chains.", "The lowest plasmon is taken as the first energy at which ε₁ rises through zero with an ε₂ under 2, or under 5 if that zero is sharp. The strongest peak of energy loss can lie far higher."], "values": {"unscreened_plasma_energy_of_free_electrons_eV": 2.3, "least_unscreened_plasma_energy_over_polarisations_eV": 1.59, "polarisation_of_plasmon_and_onset": "along a", "lowest_plasmon_eV": 1.24, "interband_onset_eV": null, "width_of_clear_window_above_plasmon_eV": 1.04, "reflectance_percent": {"450 nm": 32, "550 nm": 33, "633 nm": 30, "650 nm": 29}, "permittivity_at_633_nm": {"ε1": 12, "ε2": 4.4}, "interband_ε2": {"0.5 eV": 2.9, "0.75 eV": 2.7, "1 eV": 0.68, "1.25 eV": 0.79, "1.5 eV": 1.2, "2 eV": 4.9, "3 eV": 7.3, "5 eV": 9.0}, "colour_CIELAB": {"L*": 63, "a*": -2, "b*": 0, "C*": 2}, "sunlight_absorbed_by_an_opaque_piece_percent": 68, "daylight_through_a_10_nm_film_percent": 46, "width_of_hyperbolic_range_eV": 0.51, "absorption_of_a_small_sphere_in_water_um2_per_um3": {"400 to 700 nm": 7.3, "700 to 1350 nm": 6.3}, "mean_interband_ε2_from_800_to_2500_nm": 1.5}, "structure": {"cell": {"a": 3.752, "b": 7.76, "c": 12.373}, "sites": [["Ge", "4i", 0, 0, 0.1351], ["Te", "4g", 0, 0.2572, 0], ["Se", "4j", 0.5, 0, 0.2585]], "relaxed_in": "r²SCAN+rVV10", "starting_structure": "a calculated one from the Alexandria database"}, "ground_state": {"method": "r²SCAN+rVV10", "program": "dft", "energy_above_hull_meV_per_atom": 65, "magnetic_order": "none"}, "notes_on_the_results": {"notes": ["The free electrons' plasma energy is 2.30 eV (3.2 along a, 1.6 along b and 1.8 along c). The plasmon is given for light polarised along a, where the crystal conducts best. With the transitions between bands, the lowest plasmon lies at 1.24 eV, where that polarisation's ε₁ rises through zero and ε₂, with the free electrons' part, is 0.83. By axis, the lowest plasmons are: 1.24 eV along a, none under 8 eV (a zero at 0.56 eV is too damped) along b and none under 8 eV (a zero at 0.48 eV is too damped) along c.", "Up to 8 eV, the mean ε₂ of the transitions between bands has local peaks of 7.6 at 2.4 eV, 15 at 4.3 eV and 10 at 5.5 eV. For light polarised along a, the ε₂ of the transitions between bands is already over 1 at 0.3 eV, the lowest energy that is looked at, so no onset is given. But it falls under 1 higher up. Counting only energies below 5 eV, it stays there longest from 0.88 eV, and that stretch ends at 2.28 eV. It stays under 1 from the plasmon up to 2.28 eV, which is a clear window of 1.04 eV.", "At 633 nm, by axis, ε is 5.3 + 0.54i along a, 13 + 6.5i along b and 17 + 6.2i along c. Depending on the polarisation, it reflects 16% along a, 36% along b and 39% along c, a contrast of 24 points by the unrounded values.", "Between 0.5 and 5 eV, a small sphere of it in water absorbs with its most prominent peak at 1.04 eV, where its cross-section for each volume is 30 μm² per μm³ and ε is −3.5 + 1.2i for the polarisation that absorbs most. By 5 eV that cross-section has risen further, to 37. The sphere's plasmon needs ε₁ near −3.5 and a small ε₂.", "From 0.66 eV to 1.17 eV the crystal is hyperbolic: ε₁ is negative for one polarisation and positive for another, and in both larger in size than ε₂. The loss matters least at 0.86 eV, where ε is −8.1 + 2.6i along a, 5.9 + 1.8i along b and 4.6 + 3.5i along c. Its lower end is set by the positive ε₁, and just beyond it ε is 2.6 + 2.8i along b. Its upper end is set by the negative ε₁, and just beyond it ε is −0.85 + 0.89i along a."]}, "run_times": {"this_property": ["r²SCAN+rVV10 single point with independent-particle optics (6 atoms, 400 k-points, 49 empty bands): 24 min on 4 vCPUs (AMD EPYC)."]}}